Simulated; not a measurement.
{"material": "amorphous Si₆₁Mg₂₃B₁₆ oxynitride with 47% N", "nominal_atomic_percent": {"B": 6.76, "Mg": 9.71, "N": 27.16, "O": 30.62, "Si": 25.76}, "how_its_cells_were_made": "The learned potential PET-MAD-S 1.6 cooled 6 melts of about 98 atoms (starting temperature 3600 to 4300 K) at 100 to 120 K/ps, with its pressure corrected to DFT's, to 45% of their starting temperature, and then to 300 K in a few ps. VASP, in r²SCAN+rVV10 without spin, then relaxed each glass's atoms and volume at 0 K. Springs kept the hot anions from pairing. So fast a quench leaves more disorder than a real glass has, and the composition may really crystallise or unmix.", "caution": "Some of these results are doubtful; see the notes after them.", "cell": "Number 2 of 6. One cell's values scatter about the glass's.", "atoms_in_the_cell": {"B": 7, "Mg": 9, "N": 27, "O": 31, "Si": 26}, "structure": {"method": "A learned potential's quench, last relaxed in r²SCAN+rVV10 by our DFT code.", "cubic_cell_side_angstrom": 10.445, "positions_angstrom": {"B": [[5.8, 5.56, 10.09], [9.98, 2.1, 3.31], [1.13, 6.82, 3.14], [1.65, 2.87, 4.5], [4.52, 9.4, 8.33], [2.27, 7.7, 1.78], [3.33, 7.14, 4.24]], "Mg": [[4.83, 6.59, 7.38], [4.16, 4.88, 4.96], [2.22, 7.96, 6.82], [0.4, 5.61, 8.71], [2.06, 10.2, 10.31], [1.0, 9.88, 4.93], [7.53, 3.89, 8.94], [8.97, 6.1, 3.0], [9.39, 0.7, 9.99]], "N": [[2.26, 3.93, 5.17], [3.99, 8.09, 8.55], [0.09, 8.4, 6.05], [2.65, 7.06, 3.05], [3.94, 3.23, 9.41], [6.79, 9.71, 3.04], [5.85, 2.73, 7.73], [0.06, 9.56, 0.34], [3.81, 6.97, 5.42], [1.22, 6.12, 6.82], [3.82, 4.84, 7.04], [2.34, 5.88, 9.65], [9.45, 9.77, 8.37], [3.84, 0.29, 8.66], [0.2, 2.45, 4.53], [0.87, 7.4, 1.82], [2.7, 1.96, 3.83], [6.91, 6.01, 0.5], [7.89, 2.36, 5.58], [0.36, 2.21, 9.88], [7.83, 2.95, 0.32], [0.2, 6.39, 4.07], [6.13, 1.9, 2.38], [4.61, 5.42, 0.55], [5.36, 3.14, 4.79], [5.89, 5.23, 8.74], [10.25, 2.7, 2.01]], "O": [[9.45, 9.28, 2.83], [2.16, 3.83, 0.96], [7.97, 0.41, 1.03], [3.64, 1.79, 6.44], [7.93, 9.43, 6.12], [7.46, 6.93, 4.28], [1.5, 8.44, 8.9], [9.05, 6.04, 6.18], [2.07, 1.23, 1.24], [1.48, 1.17, 7.75], [6.72, 4.82, 6.02], [4.94, 0.63, 4.55], [5.84, 1.2, 10.13], [5.68, 9.59, 7.58], [8.93, 5.11, 9.28], [2.58, 9.81, 6.25], [5.55, 7.34, 2.59], [6.71, 7.25, 6.84], [9.75, 7.21, 9.59], [1.44, 3.85, 7.96], [8.89, 1.23, 3.36], [2.92, 8.27, 0.68], [9.36, 5.12, 1.28], [1.71, 9.92, 3.18], [9.77, 2.57, 7.36], [4.12, 0.08, 2.23], [5.61, 4.8, 2.95], [8.75, 7.45, 1.36], [7.92, 3.87, 2.94], [9.96, 0.43, 5.88], [5.69, 8.67, 5.05]], "Si": [[2.87, 0.6, 7.21], [6.5, 8.85, 6.43], [9.46, 9.53, 6.71], [2.64, 0.66, 2.7], [4.06, 1.97, 4.89], [0.07, 6.72, 5.73], [0.67, 2.47, 8.28], [5.68, 5.94, 1.75], [3.19, 4.6, 10.39], [7.51, 6.21, 5.85], [4.77, 4.1, 8.15], [6.41, 8.16, 3.7], [2.77, 7.49, 9.6], [6.55, 3.09, 6.12], [8.84, 3.59, 1.52], [10.06, 8.47, 1.54], [4.83, 1.79, 8.99], [1.1, 2.58, 0.88], [2.15, 4.69, 6.68], [9.48, 2.03, 5.83], [6.35, 3.35, 3.31], [5.49, 0.42, 3.05], [8.66, 6.18, 0.1], [10.32, 8.72, 9.32], [8.3, 10.39, 2.61], [6.88, 1.69, 0.82]]}}, "density": {"method": "The volume that VASP's r²SCAN+rVV10 gave after the learned potential's quench.", "known_error": "It was 4% from the measured density (root mean square) in 45 oxide glasses and dense films.", "g_per_cm3": 2.77}, "thermal_conductivity": {"method": "Calculated by the harmonic theory of Allen and Feldman, in r²SCAN+rVV10 without spin, by our plane-wave PAW DFT code. That relaxed the cell's atoms again at its volume, to 0.003 eV/Å, and found its force constants by perturbation theory, at 500 eV and Γ. They were interpolated to 4×4×4 wavevectors, with the long-ranged forces of the Born charges. A mode's diffusivity sums its couplings to the others by the heat flux, and we gave that sum's delta function a Gaussian's standard deviation of 1.6 meV, which is four spacings of the lower half of the modes. The modes have Bose–Einstein statistics, and the structure is frozen at every temperature. Anharmonicity, the long free paths of sound waves, any electrons' heat and a film's interfaces are left out.", "known_error": "It usually reads low, and it failed its check on films. For about 55 bulk oxide glasses at room temperature, it gave a median 0.8 of the measured value, and 0.65 to 1.1 for eight in ten. About a quarter of those were measured as diffusivities, which we multiplied by our own heat capacities. For 19 oxide and nitride films the median was 0.8 too, but that range was 0.5 to 1.6, and it predicted the changes between one laboratory's films no better than assuming none. In–Zn and In–Ga–Zn oxides read 0.45 to 0.75, and no oxide of Hf or Zr could be checked. Other temperatures are nearly unchecked, and the cold values can be much lower still, as Si₃N₄'s was at 100 K.", "at_300_k_w_per_m_k": 1.08, "along_x_y_and_z_at_300_k_w_per_m_k": [1.11, 1.06, 1.06], "by_temperature_w_per_m_k": {"100 K": 0.45, "150 K": 0.683, "200 K": 0.856, "250 K": 0.983, "300 K": 1.08, "400 K": 1.21, "500 K": 1.28, "600 K": 1.33}}, "dielectric_response": {"method": "Perturbation theory in r²SCAN+rVV10 by our DFT code, on a shifted 2×2×2 mesh, with the ions' part from the harmonic modes at Γ. One soft mode can dominate that part in a cell.", "known_error": "These weren't themselves checked against measurements. In 356 oxide cells both constants were a median 2% above those of a method in VASP, whose static constant erred by about 25% against measured oxides. That one was 1.6 to 1.8 times too high for five of nine films with much La or Zr, and only 0.4 to 0.6 of the four highest measured constants, those of Nb₂O₅, SrTa₂O₆, LaLuO₃ and a bismuth borate.", "electronic_dielectric_constant": 3.17, "static_dielectric_constant": 7.68, "mean_born_charges_e": {"B": 1.93, "Mg": 2.07, "N": -2.17, "O": -1.89, "Si": 3.27}}, "notes_on_the_results": {"caution": ["In this cell, as last relaxed in r²SCAN+rVV10 by our DFT code, boron has only two neighbours within 2 Å at 1 of 7 sites. The learned potential's fast quench often leaves such atoms, which a real glass needn't have. In r²SCAN+rVV10, cells with them typically have a harmonic mode at 1,800 to 2,100 cm⁻¹, which cells without them lack."]}, "run_times": ["r²SCAN+rVV10 relaxation, perturbation theory with a field and Allen–Feldman sums in our DFT code (100 atoms): 395 s on 16 vCPUs (AMD EPYC)."]}